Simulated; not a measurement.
{"formula": "Cs2Li2P2Se6", "space_group": "C2/m", "property": "relaxed structure and formation energy", "method": {"name": "r²SCAN+rVV10", "program": "dft"}, "notes": ["A learned potential took the relaxation's first steps, and DFT finished it. No distortion of lower symmetry was looked for, except any that an order of spins or orbitals brings, so the crystal may be unstable against one.", "The hull is built from a list of measured and predicted phases of these elements, in the same method. Most of those were relaxed by a learned potential and then loosely by DFT, which in a few left the potential's cell as it was.", "A label such as Se1 counts that element's sites, in the structure's order.", "The formation energy is relative to bcc Cs, bcc Li, black P (measured enthalpies usually start from red P or else from white P, which lies higher) and trigonal Se.", "Our list of phases has no other structure of this formula, so none was compared.", "The gap in r²SCAN+rVV10 is typically 20 to 30% too narrow, by our tests."], "structure": {"cell": {"a": 13.009, "b": 7.549, "c": 7.357, "beta": 99.39}, "sites": [["Cs", "4i", 0.1587, 0, 0.3357], ["Li", "4g", 0, 0.3132, 0], ["P", "4i", 0.4804, 0, 0.3435], ["Se", "4i", 0.372, 0, 0.7644], ["Se", "8j", 0.1046, 0.2546, 0.7372]], "relaxed_in": "r²SCAN+rVV10", "before_relaxation": {"source": "a calculated one from the Alexandria database", "space_group": "C2/m", "cell": {"a": 13.442, "b": 7.807, "c": 7.542, "beta": 95.67}, "sites": [["Cs", "4i", 0.1608, 0, 0.3376], ["Li", "4g", 0, 0.32, 0], ["P", "4i", 0.4822, 0, 0.3469], ["Se", "4i", 0.3754, 0, 0.7776], ["Se", "8j", 0.0999, 0.2611, 0.7263]]}}, "values": {"formation_energy_eV_per_atom": -0.915, "energy_above_hull_meV_per_atom": 23, "cohesive_energy_eV_per_atom": 3.26, "band_gap_eV": 1.76, "gap_is_direct": false, "least_direct_gap_eV": 1.81, "density_g_per_cm3": 3.8, "volume_Å3_per_atom": 29.7, "magnetic_order": "none", "dimensions_of_bonding": 3, "is_polar": false, "nearest_neighbours_Å": {"P–Se": 2.19, "Li–Se": 2.58, "Cs–Se": 3.69}, "neighbours": {"Cs": "9 Se at 3.69 to 3.89 Å and 2 Li at 3.78 Å", "Li": "4 Se (2 at 2.58 and 2 at 2.61 Å) [LiSe₄, with angles of 87, 103, 115 and 160°]", "P": "3 Se at 2.19 Å and 1 P at 2.28 Å", "Se1": "1 P at 2.19 Å, 2 Li at 2.61 Å and 3 Cs at 3.85 Å", "Se2": "1 P at 2.19 Å, 1 Li at 2.58 Å and 3 Cs (1 at 3.69, 1 at 3.71 and 1 at 3.89 Å)"}, "shortest_distances_of_other_pairs_Å": {"Li–Li": 2.82, "Cs–P": 4.18}, "lowest_mixture_of_other_formulas": [{"formula": "Cs4P2Se6", "space_group": "P2_1/c", "share_of_atoms": 0.5, "formation_energy_eV_per_atom": -1.017, "structure_is_from": "OQMD"}, {"formula": "Li4P2Se6", "space_group": "P-3m1", "share_of_atoms": 0.5, "formation_energy_eV_per_atom": -0.858, "structure_is_by_analogy": true}], "energy_above_that_mixture_meV_per_atom": 23}, "notes_on_the_results": {"notes": ["Through its 4 Se, Li shares edges with 1 Li and 2 P. Through its 3 Se, P shares edges with 2 Li. That count leaves out Cs.", "The relaxed crystal is itself among the listed phases, one from Alexandria.", "No moments survive from a start with parallel spins.", "The band gap is indirect, from Γ to the zone-boundary point k = (0, 0, 0.5). The least direct gap lies at Γ. Here k is in the reciprocal axes of the conventional cell."], "on_the_method": {"known_error": "On compounds with a large volume per atom in our tests, it missed measured formation enthalpies by 0.06 eV per atom and volumes by 1.7% on average. Its competing phases and elements may have used any of our builds. Put on one zero, their energies agreed within 0.13 meV per atom in nine of ten, but about one magnetic run in fifty ended in another state."}}, "run_times": {"relaxation_and_ground_state": ["The learned potential PET-MAD, first guess at the structure, which DFT may not use (12 atoms): 14 s on 4 vCPUs (AMD EPYC).", "r²SCAN+rVV10 single point (12 atoms, 24 k-points, spin-polarised): 15 s on 4 vCPUs (Intel Xeon).", "r²SCAN+rVV10 single point (12 atoms, 5×5×5 k-mesh): 7 s on 16 vCPUs (AMD EPYC).", "r²SCAN+rVV10 relaxation (12 atoms, 24 k-points, 7 steps): 12 s on 16 vCPUs (AMD EPYC).", "r²SCAN+rVV10 single point with band energies (12 atoms, 3×3×3 k-mesh, bands at 75 k-points): 10 s on 16 vCPUs (AMD EPYC).", "r²SCAN+rVV10 single point with band energies (12 atoms, 3×3×3 k-mesh, bands at 23 k-points): 14 s on 4 vCPUs (Intel Xeon).", "Together these used 11 vCPU-minutes."]}}